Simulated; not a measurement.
{"formula": "CaSiO3", "space_group": "P-1", "property": "Bader charges", "method": {"name": "r²SCAN, with Bader's analysis of the density", "program": "our DFT code", "known_error": "In our tests on over 100 crystals, our DFT code's and VASP's mean charges of an element differed by 0.01 e in the median, and by about 0.3 e at most, in perchlorates, where our DFT code's match a calculation with all the electrons."}, "notes": ["Sites are numbered by element in the order of the structure's list, and are given only where an element's atoms differ by 0.05 e or more.", "A Bader charge is not an oxidation state: in a salt it's usually smaller, and in an alloy it also counts how the atoms share the space.", "Our own script averages the atoms' charges, and gives any maximum of the density on a bond between two like atoms of a non-metal or metalloid to those atoms.", "The remaining notes are on the crystal's structure and ground state.", "A real form can lie above another if it is made at high pressure or temperature. DFT can also misrank two forms, as r²SCAN puts rutile above anatase, and hcp Co above bcc.", "The gap in r²SCAN is typically 20 to 30% too narrow, by our tests."], "structure": {"cell": {"a": 6.653, "b": 6.696, "c": 9.276, "alpha": 69.73, "beta": 83.48, "gamma": 75.99}, "sites": [["Ca", "2i", 0.0741, 0.4214, 0.3354], ["Ca", "2i", 0.238, 0.2554, 0.0005], ["Ca", "2i", 0.41, 0.7677, 0.3524], ["Si", "2i", 0.0428, 0.0219, 0.6988], ["Si", "2i", 0.2704, 0.7736, 0.9845], ["Si", "2i", 0.3927, 0.661, 0.7062], ["O", "2i", 0.0431, 0.7305, 0.4035], ["O", "2i", 0.1281, 0.6001, 0.0603], ["O", "2i", 0.1364, 0.0044, 0.8628], ["O", "2i", 0.1399, 0.1106, 0.264], ["O", "2i", 0.2449, 0.9012, 0.6135], ["O", "2i", 0.2677, 0.471, 0.7431], ["O", "2i", 0.386, 0.8432, 0.0946], ["O", "2i", 0.4127, 0.3831, 0.4058], ["O", "2i", 0.4534, 0.6898, 0.8648]], "relaxed_in": "r²SCAN", "starting_structure": "a measured one from the Crystallography Open Database"}, "values": {"mean_charges_e": {"Ca": 1.65, "Si": 3.31, "O": -1.65}, "charges_of_unlike_sites_e": {"O1": -1.62, "O2": -1.63, "O3": -1.7, "O4": -1.63, "O5": -1.71, "O6": -1.63, "O7": -1.63, "O8": -1.62, "O9": -1.7}, "mean_basin_volumes_Å3": {"Ca": 12.2, "Si": 2.8, "O": 15.9}}, "ground_state": {"method": "r²SCAN", "program": "our DFT code", "energy_above_hull_meV_per_atom": 14, "magnetic_order": "none"}, "notes_on_the_results": {"notes": ["The remaining notes are on the crystal's structure and ground state.", "The crystal lies 14 meV per atom above another structure of this formula, a measured one (COD 9005777) in space group P-1 too but with its atoms arranged differently."]}, "run_times": {"this_property": ["Our DFT code, r²SCAN single point with Bader charges (30 atoms, 120 k-points): 13 s on 16 vCPUs (AMD EPYC)."]}}